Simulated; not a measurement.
{"formula": "K2Cr2SnO6", "space_group": "C2/m", "property": "refractive index and optical absorption", "method": {"name": "r²SCAN+U by independent particles, moved to HSE06's gap, without excitons, local fields, phonons or spin–orbit coupling", "program": "dft", "known_error": "We have no test on magnets, and in our tests on 54 other crystals with direct gaps over 1.2 eV, it missed the refractive index measured below the gap by 3% on average."}, "notes": ["In a magnet one shift for all transitions is crude, and those within an ion's own shell, which colour many such crystals, are missing.", "The onsets share the error of HSE06's gap. In our tests on 44 magnetic insulators of 3d metals, HSE06 missed the measured gap, mostly an edge of absorption, by 0.7 eV on average, and was usually too wide.", "The remaining notes are on the crystal's structure and ground state.", "In our tests on oxides, the gap in r²SCAN with a U missed measured ones by 0.5 eV on average, and was about as often too wide as too narrow.", "r²SCAN+U can choose the wrong magnetic order, or give one to a crystal that really has none."], "structure": {"cell": {"a": 5.294, "b": 9.175, "c": 6.451, "beta": 106.56}, "sites": [["K", "4g", 0, 0.1694, 0], ["Cr", "4h", 0, 0.3344, 0.5], ["Sn", "2c", 0, 0, 0.5], ["O", "4i", 0.2804, 0, 0.3316], ["O", "8j", 0.227, 0.1718, 0.6663]], "relaxed_in": "r²SCAN+U (U = 1 eV on Cr)", "starting_structure": "a guess, made by putting other elements into another crystal's structure, and relaxing or resizing it with learned potentials"}, "values": {"refractive_index_at_long_wavelengths": 1.87, "electronic_permittivity": 3.48, "refractive_index_at_589_nm": 1.9, "refractive_index_at_589_nm_by_polarisation": {"perpendicular to the ab plane": 1.8, "along a": 1.95, "along b": 1.95}, "birefringence_at_long_wavelengths": 0.139, "birefringence_at_589_nm": 0.153, "abbe_number": 35, "onset_of_direct_absorption_at_1_per_μm_eV": 5.03, "onset_above_band_gap_eV": 0.25, "onset_of_direct_absorption_at_10_per_μm_eV": 5.37, "direct_absorption_at_589_nm_per_μm": 0, "efficiency_of_an_ideal_solar_cell_0.5_μm_thick_by_direct_absorption_percent": 0.0}, "ground_state": {"method": "r²SCAN+U", "program": "dft", "energy_above_hull_meV_per_atom": 0, "magnetic_order": "antiferromagnetic"}, "notes_on_the_results": {"notes": ["Every transition is moved up by 1.33 eV, which makes the least direct gap 4.91 eV, as in HSE06. The band gap in HSE06 is 4.78 eV, and without phonons nothing is absorbed between the two.", "The transition across r²SCAN+U's least direct gap is weak: its Kane energy 2|p|²/m is 0.02 eV, as a mean over polarisations. The first transition at that point whose mean Kane energy is 1 eV or more lies 2.21 eV higher.", "Some polarisation reaches 1 per μm at 4.96 eV, and at 5.09 eV all of them do, a spread of 0.14 eV. The first polarisation lies along b and the last at 38° from a, 90° apart.", "Up to 12 eV, the mean ε₂, smoothed by 0.1 eV, has peaks of 1.4 at 5.6 eV, 4.2 at 7.0 eV and 5.1 at 8.1 eV."]}, "run_times": {"this_property": ["HSE06 single point with band energies (22 atoms, 18 k-points, bands at 8 k-points, spin-polarised): 33 s on 16 vCPUs (Intel Xeon).", "r²SCAN+U single point with independent-particle optics (22 atoms, 120 k-points, 181 bands, k·p interpolation between the k-points, spin-polarised): 51 s on 16 vCPUs (AMD EPYC).", "r²SCAN+U single point with independent-particle optics (22 atoms, 120 k-points, 1 k-point for the optics, 58 empty bands, spin-polarised): 29 s on 16 vCPUs (Intel Xeon).", "Together these used 30 vCPU-minutes."]}}